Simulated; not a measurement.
{"formula": "ScAl2F9", "space_group": "P-3m1", "property": "dielectric response", "method": {"name": "r²SCAN perturbation theory, at 0 K", "program": "dft", "known_error": "In our tests against measurements, in r²SCAN, electronic permittivities under 5, in transition metals' compounds, were typically 10% off (4 crystals), and static ones under 20 were 4% off (85, mostly measured at room temperature)."}, "notes": ["The indices and the reflectance, at normal incidence, hold well below the gap and above the vibrations, and the polarisability is by Clausius and Mossotti's relation. A single permittivity is a mean over directions, and the single index and the reflectance follow from the mean electronic permittivity. The principal indices are listed lowest first, and the birefringence is their spread.", "Tensors have x along a and y in the plane of a and b, and a Born tensor is that of the atom at its site's listed position, with a row for each direction of the field. An element's sites are numbered in the structure's order.", "The listed frequencies are harmonic, at Γ and transverse, with each degenerate set given once. Stability away from Γ wasn't calculated.", "The remaining notes are on the crystal's structure and ground state.", "The gap of a halide in r²SCAN is typically 25 to 35% too narrow, by our tests."], "values": {"static_permittivity": 5.47, "electronic_permittivity": 1.96, "ionic_permittivity": 3.52, "refractive_index": 1.4, "principal_refractive_indices": [1.397, 1.397, 1.402], "birefringence": 0.005, "reflectance_below_the_gap": 0.028, "electronic_polarisability_Å3_per_formula_unit": 9.06, "static_permittivity_tensor": [[5.51, 0, 0], [0, 5.51, 0], [0, 0, 5.39]], "electronic_permittivity_tensor": [[1.95, 0, 0], [0, 1.95, 0], [0, 0, 1.97]], "born_charges_e": [{"site": "Sc", "mean": 3.53, "tensor": [[3.51, 0, 0], [0, 3.51, 0], [0, 0, 3.58]]}, {"site": "Al", "mean": 3.16, "tensor": [[3.14, 0, 0], [0, 3.14, 0], [0, 0, 3.19]]}, {"site": "F1", "mean": -1.03, "tensor": [[-0.72, 0, 0], [0, -1.32, -0.38], [0, -0.5, -1.06]]}, {"site": "F2", "mean": -1.13, "tensor": [[-1.34, 0.38, -0.58], [0.38, -0.9, 0.34], [-0.52, 0.3, -1.13]]}], "infrared_active_frequencies_cm-1": [72, 206, 266, 280, 322, 324, 407, 444, 486, 605, 608, 706], "permittivity_that_each_adds": [0.12, 0.0, 1.42, 0.77, 0.03, 0.02, 0.2, 0.02, 0.04, 0.32, 0.58, 0.0], "other_optical_frequencies_cm-1": [53, 105, 113, 217, 282, 287, 456, 479, 572, 738], "highest_polar_longitudinal_frequency_cm-1": 769}, "structure": {"cell": {"a": 5.269, "c": 6.531}, "sites": [["Sc", "1a", 0, 0, 0], ["Al", "2d", "1/3", "2/3", 0.3471], ["F", "3f", 0.5, 0, 0.5], ["F", "6i", 0.1749, 0.8251, 0.1843]], "relaxed_in": "r²SCAN", "starting_structure": "a calculated one, made by putting other elements into a structure from the Materials Project or the Crystallography Open Database and relaxing it with the learned potential PET-OMat"}, "ground_state": {"method": "r²SCAN", "program": "dft", "energy_above_hull_meV_per_atom": 15, "magnetic_order": "none"}, "notes_on_the_results": {"notes": ["Of the 3.52 that the ions add to the mean permittivity, 1.42 comes from the vibration at 266 cm⁻¹ (kinetic energy 49% F and 46% Sc), 0.77 from that at 280 cm⁻¹ (52% F and 39% Sc) and 0.58 from that at 608 cm⁻¹ (76% F and 22% Al). The lowest vibration that adds 0.1 or more is at 72 cm⁻¹ (99% F), and adds 0.12. The polar vibrations' mean frequency, weighted by what each adds and taken over inverse squares, is 249 cm⁻¹.", "The lowest optical vibration's kinetic energy is 100% F, and the highest one's 77% F and 23% Al.", "The structure's symmetry forbids piezoelectricity."]}, "run_times": {"this_property": ["r²SCAN DFPT Γ-point phonons, permittivity and Born charges with their ground state (12 atoms, 72 k-points, further k-points of its own for the field's response): 14 s on 16 vCPUs (Intel Xeon)."]}}